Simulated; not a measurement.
{"formula": "CrRu", "space_group": "Cmmm", "property": "magnetic moments under pressure", "method": {"name": "r²SCAN, from cells of slightly less and more volume with the shape and atoms relaxed, at 0 K", "program": "dft", "known_error": "In our tests of r²SCAN on three strongly magnetic metals, the net moment's fall with pressure was within 12% of the measured one in two of them, but three times too small in YFe₂, and in 29 crystals whose d ln m/d ln V was 1 or more, another meta-GGA found no magnetic order in half, and typically differed by a factor of two in the rest."}, "notes": ["r²SCAN can give V, Cr or Mn moments that are too large, or that the real metal lacks, and may then make it far too soft. In one test, on ten metals in which a third or more of the atoms were of those elements and had at least 1 μB, three bulk moduli were 24 to 43% below the measured ones, and the rest within 18%.", "The remaining notes are on the crystal's structure and ground state.", "r²SCAN puts the magnetic metals Cr, Fe and Co too low in energy beside many of their compounds, so one that has been made can seem unstable, most of all where that element is among its competing phases.", "r²SCAN can give a metal moments that are too large, or that the real one lacks, and can choose the wrong order."], "caution": "The crystal's structure or ground state is in some doubt; see the notes after the results.", "structure": {"cell": {"a": 5.843, "b": 6.358, "c": 2.799}, "sites": [["Cr", "4g", 0.2073, 0, 0], ["Ru", "4j", 0, 0.2859, 0.5]], "relaxed_in": "r²SCAN", "starting_structure": "a calculated one from the Alexandria database"}, "values": {"log_moment_slope_with_log_volume": 3.78, "hydrostatic_bulk_modulus_GPa": 198}, "ground_state": {"method": "r²SCAN", "program": "dft", "energy_above_hull_meV_per_atom": 136, "magnetic_order": "antiferromagnetic"}, "notes_on_the_results": {"notes": ["With 2% less and more volume (steps of 0.02 in ln V), and the shape and atoms relaxed, in the same magnetic order, the pressure changes by +4.16 and −3.78 GPa, which is a bulk modulus of 198 GPa. Each 1% of volume changes a by 0.48%, b by 0.12% and c by 0.39%.", "The integral of the spin density's size, which is 1.15 μB per atom, changes by −7.93% when squeezed and by +7.20% when stretched, so d ln m/d ln V is 3.78.", "The remaining notes are on the crystal's structure and ground state.", "In its magnetic order, a distortion shifts atoms by up to 0.01 Å, which is averaged out in the structure that is given."]}, "run_times": {"this_property": ["r²SCAN relaxation in a fixed cell, 6 runs (16 atoms, 432 k-points, spin-polarised): from 42 s (2 steps) to 59 s (4 steps) on 16 vCPUs (AMD EPYC), summing to 5.5 min."]}}